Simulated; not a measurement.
{"formula": "Y4Co3", "space_group": "R-3m", "property": "magnetocrystalline anisotropy and orbital moments", "method": {"name": "r²SCAN with spin–orbit coupling, in the projected form, by second variation, summed by tetrahedra, without the spins' canting", "program": "dft", "known_error": "On 20 ferromagnetic metals in our tests, given their measured structures and orders, it had the measured easy direction for 16 and the anisotropy constant within a factor of two for 10, but another order can reverse its sign. r²SCAN has no unique form for spins that can tilt. On 60 random magnets with small cells, in the DFT code but with smearing, older PAW data and coarser k-meshes, the spin–orbit part in its multicollinear form, which we trust less, differed from the projected form's by a median of 21%, and had the other sign for 6."}, "notes": ["In the calculated order, spins are opposed in 1/3 of the Co1–Co2 pairs at 3.33 Å and in 2/3 of the Co2–Co2 pairs at 4.66 Å. An element's sites are numbered as they come in the structure. The real crystal's pattern can be another.", "The anisotropy is for 0 K, and includes the dipolar energy. We haven't tested the orbital moments against measurements.", "The remaining notes are on the crystal's structure and ground state.", "r²SCAN puts the magnetic metals Cr, Fe and Co too low in energy beside many of their compounds, so one that has been made can seem unstable, most of all where that element is among its competing phases.", "r²SCAN can give a metal moments that are too large, or that the real one lacks, and can choose the wrong order."], "caution": "The crystal's structure or ground state is in some doubt; see the notes after the results.", "structure": {"cell": {"a": 4.764, "c": 23.236}, "sites": [["Y", "6c", 0, 0, 0.1252], ["Y", "6c", 0, 0, 0.376], ["Co", "3a", 0, 0, 0], ["Co", "6c", 0, 0, 0.2525]], "relaxed_in": "r²SCAN", "starting_structure": "a guess, made by putting other elements into a known structure and scaling its cell"}, "values": {"anisotropy_constant_MJ_per_m3": 0.0055, "anisotropy_energy_meV_per_magnetic_atom": 0.0018, "easy_axis": "[0.50 1 0.22]", "hard_axis": "[0.50 1 −0.15]", "direction_is_clear_of_the_k_point_error": true, "orbital_moments_μB": {"spins along [0.50 1 0.22]": {"Y1": -0.003, "Co1": 0.058, "Co2": 0.059}, "spins along a": {"Y1": 0.001, "Co1": 0.055, "Co2": 0.057}}}, "ground_state": {"method": "r²SCAN", "program": "dft", "energy_above_hull_meV_per_atom": 95, "magnetic_order": "antiferromagnetic"}, "notes_on_the_results": {"notes": ["Spin–orbit coupling is added to the collinear state by second variation. In r²SCAN the spin moments within atomic spheres are Co1 ±1.40, Co2 ±1.31 μB.", "The easiest direction is [0.50 1 0.22]. Spins along a cost 0.0018 meV per magnetic atom more, and along [0.50 1 −0.15], the hardest, 0.0611. The barrier between the first two is K = 0.0055 MJ/m³, to within about 0.0022 from the k-points and how they are summed. The order has less symmetry than the crystal, and this is for the domain whose spins are reversed by the shortest step along [110] and kept by that along a.", "In meV per magnetic atom, the energy along a less that along [0.50 1 0.22] is made of +0.0032 from spin–orbit coupling in second variation with smearing, −0.0006 from removing the smearing and −0.0009 from the dipolar fields between the atoms (without a sample's shape). Half the change in each element's spin–orbit energy is Y −0.0036, Co +0.0070. That splits what two elements cause together equally between them, and would add up to the first part if second order were exact.", "Orbital moments are means over a site's atoms, projected on orthogonalised (Löwdin) atomic orbitals, in second variation, and positive where parallel to the atom's spin.", "The dipolar part is summed over the spin density of the run without spin–orbit coupling. It leaves out each atom's field on itself, taking an atom to be all the points that lie nearest to it.", "In its projected form, r²SCAN sees the spin density only along the direction that is being tested, so a tilt of the spins away from that direction has no exchange field. Symmetry lets the spins cant when they lie along some of these directions. The projected form leaves out the energy of that canting, which can exceed the whole anisotropy, and reverse its sign.", "The finest k-mesh has 1,024 points. The directions' energies are summed on it by tetrahedra, which have no smearing but converge more slowly with the k-mesh. The density, the spin and orbital moments and the elements' shares have a Gaussian smearing of 0.1 eV. The PAW data and the cutoff, of 561 eV, are the defaults of the DFT code.", "The remaining notes are on the crystal's structure and ground state.", "In its magnetic order, a distortion strains the crystal by up to 1.0% and shifts atoms by up to 0.03 Å, which is averaged out in the structure that is given."]}, "run_times": {"this_property": ["r²SCAN single point (14 atoms, 128 k-points, spin-polarised): 50 s on 8 vCPUs (Intel Xeon).", "NumPy and SciPy, dipolar sum over the spin density: 8 s on 8 vCPUs (Intel Xeon).", "r²SCAN single point with force-theorem magnetic anisotropy, continued from the converged state (14 atoms, 128 k-points, 1,024-point k-mesh for the non-self-consistent bands, spin-polarised): 13 min on 8 vCPUs (Intel Xeon).", "Together these used 1.8 vCPU-hours."]}}